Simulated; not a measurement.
{"formula": "CuZn2Ta2O8", "space_group": "C2/c", "property": "effective masses", "method": {"name": "r²SCAN without spin–orbit coupling or phonons, as the bare bands' conductivity masses, averaged over each edge's carriers at 300 K", "program": "The DFT code and BoltzTraP2 26.3.1"}, "notes": ["A carrier's mass is the harmonic mean over directions.", "The distance to the next band is the least at one k-point, among the states within 0.1 eV of the edge.", "A density-of-states mass is that of one band with both spins which would hold as many carriers.", "The moments are held in their order, which a real crystal may have lost at 300 K. Another order, even of nearly the same energy, can halve or double a heavy mass.", "The remaining notes are on the crystal's structure and ground state.", "r²SCAN can choose the wrong magnetic order, or give one to a crystal that really has none."], "caution": "Some of these results are doubtful; see the notes after them.", "structure": {"cell": {"a": 19.015, "b": 5.929, "c": 5.16, "beta": 91.93}, "sites": [["Cu", "4e", 0, 0.1441, 0.25], ["Zn", "8f", 0.2207, 0.1535, 0.2393], ["Ta", "8f", 0.1148, 0.3404, 0.73], ["O", "8f", 0.0572, 0.132, 0.5624], ["O", "8f", 0.0706, 0.3859, 0.0617], ["O", "8f", 0.1809, 0.3994, 0.4373], ["O", "8f", 0.1922, 0.1441, 0.8644]], "relaxed_in": "r²SCAN", "starting_structure": "a calculated one from the Materials Project"}, "values": {"electron_mass_mₑ": 3.4, "electron_masses_by_direction_mₑ": {"at 4° from c": 2.0, "along b": 3.5, "at 4° from the normal to the bc plane": 9.5}, "electron_density_of_states_mass_mₑ": 1.8, "effective_density_of_conduction_states_at_300_K_per_cm3": 6.2e+19, "conduction_bottom_at": "Γ", "distance_to_the_next_conduction_band_of_its_spin_eV": 0.13, "distance_to_the_conduction_bottom_of_the_other_spin_eV": 2.6, "hole_mass_mₑ": 12, "hole_masses_by_direction_mₑ": {"along b": 8.8, "along c": 9.0, "normal to the bc plane": 31}, "hole_density_of_states_mass_mₑ": 6.0, "effective_density_of_valence_states_at_300_K_per_cm3": 3.7e+20, "valence_top_at": "Γ", "distance_to_the_next_valence_band_of_its_spin_eV": 0.09, "distance_to_the_valence_top_of_the_other_spin_eV": 0.5}, "ground_state": {"method": "r²SCAN", "program": "dft", "energy_above_hull_meV_per_atom": 43, "magnetic_order": "ferromagnetic", "kind_of_order_is_decided_in_this_method": false}, "notes_on_the_results": {"notes": ["The gap of these bands, 0.85 eV, is well under HSE06's, 3.37, but HSE06 can overstate the gaps of such compounds, so either may be the nearer.", "The remaining notes are on the crystal's structure and ground state.", "The magnetic order is undecided, since the lowest states are too close to rank with confidence.", "Without a U, the gap in r²SCAN of a compound with moments on an open d shell can be several times too narrow."], "on_the_method": {"known_error": "We have no test on magnets or on bands as narrow as its electrons' and holes', whose masses depend strongly on the functional, and whose real carriers often hop as small polarons."}}, "run_times": {"this_property": ["r²SCAN single point with band energies, 6 runs (26 atoms, 128 k-points, spin-polarised): from 21 s (bands at 1 k-point) to 1.7 min (bands at 320 k-points) on 16 vCPUs (AMD EPYC), summing to 5.3 min.", "BoltzTraP2, band interpolation and Boltzmann transport (26 atoms, 4 bands, 239 irreducible k-points): 6 s on 4 vCPUs (AMD EPYC).", "Together these used 86 vCPU-minutes."]}}